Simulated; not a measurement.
{"reaction": "YI3 → YI2 + I", "what": "Loss of I from yttrium triiodide as a radical, in the gas", "about": "Each species is calculated as one uncharged molecule in vacuum, in its lowest form found, whatever its form in a real solid, liquid or vapour. Molecules are chosen to fill series, and some have never been made.", "series": ["Loss of I from MI3 as a radical, in the gas", "Loss of X from YX3 as a radical, in the gas", "Loss of I from YIZ2 as a radical, in the gas", "Loss of I from YIₙ as a radical, in the gas"], "method": {"program": "The DFT code, in Gaussian basis sets, with all electrons and scalar relativity (X2C).", "structures": "Shapes, conformers and spins were searched with the learned potential OrbMol-v2. The lowest few of each spin were then relaxed in PBE0-D3(BJ), which also gave the harmonic vibrations. That used x2c-TZVPPall on C and H, and the energies' basis on other atoms.", "energies": "Single points on those structures, each with a search for lower electronic states, in x2c-TZVPPall (quadruple zeta from K on) with added diffuse functions, and with no counterpoise correction. Open shells are unrestricted, and so is a singlet where that lowers it. Each species has the spin that is lowest in ωB97M-V, which is the main method. ωB97M(2) is a double hybrid. Its second-order term can fail badly for a partly filled d shell, above all in the first row.", "CCSD(T)": "On restricted Hartree–Fock orbitals, in x2c-TZVPPall, plus MP2's change on going to x2c-QZVPPall with added diffuse functions. Hf to Hg instead have cc-pwCVTZ-PP and cc-pwCVQZ-PP, with core potentials. The valence is correlated, with any shells just under it, and the rest is frozen. It isn't extrapolated to a complete basis.", "thermal_terms": "An ideal gas at 1 bar, of rigid rotors with PBE0-D3(BJ)'s unscaled harmonic vibrations. The entropy of modes under about 100 cm⁻¹ is damped by Grimme's formula. Only one conformer counts, so entropies and free energies of floppy molecules are rough. All the methods share these terms, and the spin–orbit shift.", "charges_and_bond_orders": "Intrinsic charges and spin populations come from the DFT code's own form of intrinsic atomic orbitals, and bond orders are Wiberg–Mayer indices in similar orbitals.", "spin_orbit_coupling": "Its shift is that of self-consistent two-component PBE0, in a triple-zeta basis with spin–orbit core potentials on heavy atoms. A light degenerate radical has its first-order lowering instead, and a free F, Cl or Br atom has its hydride's shift plus that lowering (an atom's from the DFT code's built-in PBE atom)."}, "check_against_measurements": "This reaction counts as unchecked, as the check had too few cases like it. On 30 measured transition metals' bond enthalpies (nearly all to F, Cl or methyl, and none of them to Zr or Hf), ωB97M-V is off by a mean of 18 kJ/mol (4.8%), and passes the marks that were set beforehand.", "check_of_the_search": "Of 139 random reactions that were searched again, with 2.5 times the effort and other random starts, 0 of 263 species and 2 of 32 saddles came out over 4 kJ/mol lower. The largest fall in a barrier was 41 kJ/mol (13%). The reaction enthalpies moved by a mean of 0.1 kJ/mol (0.04%). That leaves out 1 whose repeat hadn't ended.", "products_less_reactants": {"enthalpy_at_298_K_kJ_per_mol": {"ωB97M-V": 364.4, "PBE0-D3(BJ)": 369.1, "r²SCAN-D4": 372.5, "ωB97M(2)": 369.0, "CCSD(T)": 374.5}, "agreement": "The 5 values agree on its sign. They span 10 kJ/mol, or 3% of ωB97M-V's.", "its_parts_kJ_per_mol": {"ωB97M-V electronic energy": 397.6, "spin–orbit shift": -31.8, "PBE0-D3(BJ) zero-point energy": -1.8, "heating to 298 K": 0.3}, "PBE0-D3(BJ)_entropy_at_298_K_J_per_mol_K": 137, "ωB97M-V_Gibbs_energy_at_1_bar_kJ_per_mol": {"298 K": 324, "500 K": 294, "700 K": 264}, "D3(BJ)_dispersion's_part_of_PBE0's_value_kJ_per_mol": 5.2}, "the_broken_bond_in_PBE0-D3(BJ)": {"ligand": "I", "distances_Å": {"Y–I": 2.796}, "bond_order": 1.05, "relaxed_force_constant_N_per_m": 139, "ligand's_intrinsic_charge_e": -0.34, "ligand's_Bader_charge_e": -0.66, "electronic_energy_to_part_the_unrelaxed_fragments_kJ_per_mol": 403, "their_relaxation_afterwards_kJ_per_mol": {"the rest": -2, "the ligand": 0}}, "ceilings_on_the_rate": {"method": "A rough ceiling, as no path was searched: the equilibrium constant, times the rate at which the two products would rejoin if every collision of hard spheres 5 Å across did so, and at most kT/h. A barrier to rejoining, a change of spin or the need to line up makes the real rate lower, perhaps by powers of ten. It's the forward rate alone, in the high-pressure limit, so a small molecule at a reactor's pressure can be far slower, and a surface far faster. The rates aren't checked against measurements, and an error of 10 kJ/mol changes one 8-fold at 300 °C. The methods share their entropies, whose error can be tenfold too, and isn't in the spread.", "200 °C": {"log10_of_the_rate_per_s": {"ωB97M-V": -23.3, "PBE0-D3(BJ)": -23.8, "r²SCAN-D4": -24.2, "ωB97M(2)": -23.8, "CCSD(T)": -24.4}, "spread_across_methods_in_powers_of_ten": 1.1, "in_ωB97M-V": {"set_by": "the products' parting", "ΔH_kJ_per_mol": 364, "log10_of_the_prefactor_of_exp(−ΔH/RT)_per_s": 16.9}}, "300 °C": {"log10_of_the_rate_per_s": {"ωB97M-V": -16.2, "PBE0-D3(BJ)": -16.7, "r²SCAN-D4": -17.0, "ωB97M(2)": -16.7, "CCSD(T)": -17.2}, "spread_across_methods_in_powers_of_ten": 0.9, "in_ωB97M-V": {"set_by": "the products' parting", "ΔH_kJ_per_mol": 363, "log10_of_the_prefactor_of_exp(−ΔH/RT)_per_s": 16.9}}, "400 °C": {"log10_of_the_rate_per_s": {"ωB97M-V": -11.3, "PBE0-D3(BJ)": -11.7, "r²SCAN-D4": -11.9, "ωB97M(2)": -11.6, "CCSD(T)": -12.1}, "spread_across_methods_in_powers_of_ten": 0.8, "in_ωB97M-V": {"set_by": "the products' parting", "ΔH_kJ_per_mol": 363, "log10_of_the_prefactor_of_exp(−ΔH/RT)_per_s": 16.9}}}, "species": [{"species": "YI3", "name": "yttrium triiodide", "formula": "I3Y", "spin": "singlet", "starts_relaxed": {"by the learned potential": 16, "by DFT, until clearly higher": 3}, "in_PBE0-D3(BJ)": {"bonds_to_the_centre": [{"ligand": "I", "count": 3, "distances_Å": {"Y–I": 2.796}, "bond_order": 1.05, "relaxed_force_constant_N_per_m": 139, "ligand's_intrinsic_charge_e": -0.34}], "angles_degrees": {"I–Y–I": [120]}, "centre's_charge_e": {"intrinsic": 1.03, "Bader": 1.97}, "dipole_moment_D": 0.01, "highest_filled_level_eV": -7.73, "orbital_gap_eV": 4.8, "zero_point_energy_kJ_per_mol": 4.4, "entropy_at_298_K_J_per_mol_K": 389, "strongest_harmonic_infrared_bands_[cm⁻¹,km/mol]": [[245, 138]], "atoms_Å": "Y 0.000 0.000 0.000; I 1.331 -1.641 -1.832; I 0.050 2.777 -0.323; I -1.380 -1.137 2.150"}}, {"species": "YI2", "name": "yttrium diiodide", "formula": "I2Y", "spin": "doublet", "⟨S²⟩_in_ωB97M-V": 0.751, "starts_relaxed": {"by the learned potential": 8, "by DFT, until clearly higher": 3}, "in_PBE0-D3(BJ)": {"bonds_to_the_centre": [{"ligand": "I", "count": 2, "distances_Å": {"Y–I": 2.793}, "bond_order": 1.06, "relaxed_force_constant_N_per_m": 133, "ligand's_intrinsic_charge_e": -0.36}], "angles_degrees": {"I–Y–I": [135]}, "centre's_charge_e": {"intrinsic": 0.72, "Bader": 1.38}, "centre's_intrinsic_spin_population": 1.01, "dipole_moment_D": 2.64, "highest_filled_level_eV": -5.14, "orbital_gap_eV": 2.53, "zero_point_energy_kJ_per_mol": 2.6, "entropy_at_298_K_J_per_mol_K": 345, "strongest_harmonic_infrared_bands_[cm⁻¹,km/mol]": [[170, 6], [239, 66]], "atoms_Å": "Y 0.000 0.000 0.000; I 2.711 0.350 0.571; I -1.872 1.377 -1.549"}}, {"species": "I", "name": "iodine atom", "formula": "I", "smiles": "[I]", "spin": "doublet", "⟨S²⟩_in_ωB97M-V": 0.753}], "run_times": ["search over shapes, conformers and spins, with the learned potential OrbMol-v2, 2 runs (3 to 4 atoms): 10 to 12 s each on 4 vCPUs (AMD EPYC).", "PBE0-D3(BJ) relaxations and vibrations, in the DFT code, 3 runs (1 to 4 atoms): 6 to 989 s each on 4 vCPUs (AMD EPYC).", "single points in four functionals, with PBE0's charges and bond orders, in the DFT code, 3 runs (1 to 4 atoms): 7 to 248 s each on 4 vCPUs (AMD EPYC).", "PBE0 single points without and with spin–orbit coupling, in the DFT code, 3 runs (1 to 4 atoms): 4 to 58 s each on 4 vCPUs (AMD EPYC).", "CCSD(T) in a triple-zeta basis, and MP2 in a quadruple-zeta one, in the DFT code (4 atoms): 59 s on 16 vCPUs (AMD EPYC).", "CCSD(T) in a triple-zeta basis, and MP2 in a quadruple-zeta one, in the DFT code (3 atoms): 98 s on 8 vCPUs (AMD EPYC).", "CCSD(T) in a triple-zeta basis, and MP2 in a quadruple-zeta one, in the DFT code (1 atoms): 5 s on 4 vCPUs (AMD EPYC).", "PBE0-D3(BJ) single points of the two unrelaxed fragments, in the DFT code (3 atoms): 26 s on 4 vCPUs (AMD EPYC)."]}